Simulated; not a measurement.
{"material": "In(101) on K-ended KMgF₃(001) (cubic perovskite structure)", "family": "metal films on oxides and halides", "design": {"metal": "In(101)", "substrate": "KMgF3(001):K"}, "interface": "In(101) on K-ended KMgF₃(001) (cubic perovskite structure)", "metal_structure": "body-centred tetragonal", "model": "A clean film on a clean face, at 0 K. It is strained to a common cell with at least six of its atoms to a layer, and never to a smaller one or a multiple of that, even where the two lattices match, so it usually meets the face at many different sites. The work of adhesion is the work to part them, or twice the metal's surface energy if that is less. The contact angle follows from it by the Young–Dupré equation.", "method": "r²SCAN+rVV10 with PAW, in the DFT code. The learned potential PET-MAD searched for the face's reconstruction and the film's placing, and DFT relaxed the lowest that it found, with the ceramic's lower half held and the film's outer layers rigid. There is no dipole correction. Each material's crystal, the ceramic's surface energy and the metal's were calculated once beforehand, and aren't among this design's timed runs. The crystals are from the DFT code, and a surface energy whose method isn't given above is from the DFT code.", "check_against_measurements": {"summary": "The work of adhesion was compared with published wetting, mostly read at second hand (Harding 1970, Ogino 1973, Li 1992, Gladkikh 2015, and others). Nearly all is of liquid drops, whose works were divided by 0.78, the median ratio of the liquids' measured tensions to the calculated surface energies. On 46 pairs, changes were 0.73 J/m² off, against 0.84 for predicting none, but changes of substrate alone were no better than predicting none, and Fe, Co and Ni on silica came out about 1 J/m² too low. So the least change is supported only for a change of metal. A single contact angle, fitted to all pairs, does better, at 0.60. Pairs that reacted in the laboratory were left out, though some are allowed here, such as Ti on MgO. The angle was not scored, and the height and the barrier are unchecked. Three pairs that were found later, on Y₂O₃ and BaTiO₃, were missed by 0.4 to 0.6 J/m², and leave those figures nearly as they are. Only 16 of the listed crystals were compared, so the rest are unchecked, as are films of Sb, Bi and compounds.", "properties": {"work of adhesion": {"bar": "missed, with an error in a change of 0.73 J/m² where at most 0.45 was allowed, and 73% of signs right where 80% were needed", "least_change_taken_as_resolved": "0.8 J/m²"}}, "failed": {"a work of adhesion's change between two substrates": "an error in a change of 0.68 J/m², against a bar of 0.45 and 0.60 for predicting no change"}}, "warnings": ["This face's ending names its highest atoms, or an ionic crystal's highest cation, which needn't make up its whole outer plane."], "caution": "Some of these results are doubtful; see the notes after them.", "work_of_adhesion_J_per_m2": 0.26, "work_to_part_J_per_m2": 0.26, "work_to_part_before_sides_relax_J_per_m2": 0.33, "work_to_part_by_PET_MAD_J_per_m2": 0.08, "given_back_as_sides_relax_J_per_m2": {"film": 0.06, "ceramic": 0.01}, "contact_angle_degrees": 120, "metal_surface_energy_J_per_m2": 0.52, "ceramic_surface_energy_mean_of_both_faces_J_per_m2": 0.71, "first_layer_above_highest_ceramic_atom_angstrom": 3.08, "first_layer_to_nearest_ceramic_atom": {"In–K": {"least_angstrom": 3.54, "mean_angstrom": 3.66, "film_atoms": 8, "film_atoms_near_the_least": 8, "near_means_within_angstrom": 0.35}, "In–F": {"least_angstrom": 2.54, "mean_angstrom": 3.51, "film_atoms": 8, "film_atoms_near_the_least": 2, "near_means_within_angstrom": 0.35}, "In–Mg": {"least_angstrom": 4.57, "mean_angstrom": 5.37, "film_atoms": 8, "film_atoms_near_the_least": 2, "near_means_within_angstrom": 0.35}}, "in_the_top_angstrom_of_a_cell_of_the_bare_face": "1 F and 1 K", "area_angstrom2": 78.5, "film_principal_strains": [0.0646, -0.0297], "angle_as_laid_between_film_shortest_in_plane_bond_and_face_shortest_repeat_degrees": 18.4, "k_mesh": [3, 3, 1], "electron_barrier_with_HSE06_edges_eV": 4.36, "ceramic_HSE06_gap_on_its_mesh_eV": 9.71, "barrier_range_over_the_middle_atoms_eV": 0.12, "barrier_definition": "The bulk's HSE06 conduction edge, lined up on the electrostatic potential at the slab's middle atoms, less the slab's r²SCAN+rVV10 Fermi level. The range is the span of those atoms' line-ups. That span is between single sites of a thin, relaxed slab, and isn't the mean's error. In 173 test designs the innermost atoms alone moved the mean by at most about 0.25 eV.", "crystals": ["KMgF₃ is indexed in Pm-3m, with a = 3.962 Å, as DFT relaxed it. It started from the Crystallography Open Database's entry 9006966, which PET-MAD relaxed first."], "structure_relaxed_by_PET_MAD": {"cell_angstrom": [[3.962, 7.924, 0.0], [-7.924, 3.962, 0.0], [0.0, 0.0, 32.205]], "elements": ["K", "K", "K", "K", "K", "F", "F", "F", "F", "F", "Mg", "Mg", "Mg", "Mg", "Mg", "F", "F", "F", "F", "F", "F", "F", "F", "F", "F", "K", "K", "K", "K", "K", "F", "F", "F", "F", "F", "Mg", "Mg", "Mg", "Mg", "Mg", "F", "F", "F", "F", "F", "F", "F", "F", "F", "F", "K", "K", "K", "K", "K", "F", "F", "F", "F", "F", "Mg", "Mg", "Mg", "Mg", "Mg", "F", "F", "F", "F", "F", "F", "F", "F", "F", "F", "In", "In", "In", "In", "In", "In", "In", "In", "In", "In", "In", "In", "In", "In", "In", "In", "In", "In", "In", "In", "In", "In", "In", "In", "In", "In", "In", "In", "In", "In", "In", "In"], "positions_angstrom": [[-3.99, 3.874, 15.398], [-3.956, 8.026, 15.377], [-7.942, 3.916, 15.438], [0.01, 3.967, 15.398], [0.05, 7.944, 15.423], [-1.988, 1.993, 15.507], [-1.994, 5.943, 15.609], [-1.982, 9.908, 15.463], [-5.921, 5.969, 15.606], [1.992, 5.955, 15.464], [-1.969, 1.985, 13.518], [-1.988, 5.947, 13.525], [-1.976, 9.907, 13.5], [-5.935, 5.946, 13.527], [1.976, 5.951, 13.502], [-3.954, 1.982, 13.483], [-3.961, 5.944, 13.565], [-3.961, 9.91, 13.463], [0.016, 1.983, 13.546], [-0.016, 5.943, 13.526], [-1.981, 3.974, 13.536], [-1.979, 7.914, 13.521], [-5.94, 3.976, 13.524], [1.981, 3.956, 13.516], [1.985, 7.932, 13.488], [-3.959, 3.96, 11.489], [-3.962, 7.926, 11.486], [0.002, 0.001, 11.494], [0.0, 3.963, 11.49], [0.002, 7.925, 11.493], [-1.962, 1.997, 11.527], [-1.995, 5.94, 11.532], [-1.974, 9.906, 11.519], [-5.935, 5.944, 11.533], [1.964, 5.936, 11.52], [-1.981, 1.981, 9.528], [-1.981, 5.943, 9.528], [-1.981, 9.905, 9.528], [-5.943, 5.943, 9.528], [1.981, 5.943, 9.528], [-3.962, 1.981, 9.528], [-3.962, 5.943, 9.528], [-3.962, 9.905, 9.528], [0.0, 1.981, 9.528], [0.0, 5.943, 9.528], [-1.981, 3.962, 9.528], [-1.981, 7.924, 9.528], [-5.943, 3.962, 9.528], [1.981, 3.962, 9.528], [1.981, 7.924, 9.528], [-3.962, 3.962, 7.5], [-3.962, 7.924, 7.5], [-7.924, 3.962, 7.5], [0.0, 3.962, 7.5], [0.0, 7.924, 7.5], [-1.981, 1.981, 7.549], [-1.981, 5.943, 7.549], [-1.981, 9.905, 7.549], [-5.943, 5.943, 7.549], [1.981, 5.943, 7.549], [-1.981, 1.981, 5.614], [-1.981, 5.943, 5.614], [-1.981, 9.905, 5.614], [-5.943, 5.943, 5.614], [1.981, 5.943, 5.614], [-3.962, 1.981, 5.5], [-3.962, 5.943, 5.5], [-3.962, 9.905, 5.5], [0.0, 1.981, 5.5], [0.0, 5.943, 5.5], [-1.981, 3.962, 5.5], [-1.981, 7.924, 5.5], [-5.943, 3.962, 5.5], [-5.943, 7.924, 5.5], [1.981, 7.924, 5.5], [-3.734, 8.51, 18.938], [-1.814, 14.003, 18.116], [-4.868, 11.485, 18.966], [-3.153, 16.856, 18.802], [-5.936, 14.434, 18.533], [-8.254, 11.994, 19.022], [-6.252, 17.617, 18.045], [-1.451, 10.98, 18.803], [-0.639, 14.612, 21.381], [-3.0, 12.236, 21.372], [-5.641, 9.674, 21.486], [-4.08, 15.084, 21.28], [-6.54, 12.734, 21.481], [-5.161, 18.023, 21.418], [-7.485, 15.704, 21.28], [-2.115, 9.204, 21.501], [1.08, 15.16, 24.006], [-1.396, 12.683, 24.006], [-3.872, 10.207, 24.006], [-2.386, 15.655, 24.006], [-4.863, 13.178, 24.006], [-7.339, 10.702, 24.006], [-5.853, 16.15, 24.006], [-8.33, 13.674, 24.006], [-0.598, 16.251, 26.705], [-3.074, 13.775, 26.705], [-5.551, 11.298, 26.705], [-4.065, 16.746, 26.705], [-6.541, 14.27, 26.705], [-9.017, 11.794, 26.705], [0.393, 13.28, 26.705], [-2.084, 10.803, 26.705]]}, "structure_relaxed_by_DFT": {"cell_angstrom": [[3.962, 7.924, 0.0], [-7.924, 3.962, 0.0], [0.0, 0.0, 32.205]], "elements": ["K", "K", "K", "K", "K", "F", "F", "F", "F", "F", "Mg", "Mg", "Mg", "Mg", "Mg", "F", "F", "F", "F", "F", "F", "F", "F", "F", "F", "K", "K", "K", "K", "K", "F", "F", "F", "F", "F", "Mg", "Mg", "Mg", "Mg", "Mg", "F", "F", "F", "F", "F", "F", "F", "F", "F", "F", "K", "K", "K", "K", "K", "F", "F", "F", "F", "F", "Mg", "Mg", "Mg", "Mg", "Mg", "F", "F", "F", "F", "F", "F", "F", "F", "F", "F", "In", "In", "In", "In", "In", "In", "In", "In", "In", "In", "In", "In", "In", "In", "In", "In", "In", "In", "In", "In", "In", "In", "In", "In", "In", "In", "In", "In", "In", "In", "In", "In"], "positions_angstrom": [[-3.926, 3.896, 15.366], [-3.965, 7.99, 15.372], [-7.964, 3.902, 15.388], [-0.021, 3.986, 15.39], [0.019, 7.946, 15.393], [-1.982, 1.986, 15.448], [-2.007, 5.955, 15.507], [-1.97, 9.907, 15.444], [-5.93, 5.919, 15.56], [1.976, 5.942, 15.437], [-1.971, 1.978, 13.493], [-1.99, 5.95, 13.512], [-1.978, 9.906, 13.49], [-5.942, 5.935, 13.52], [1.97, 5.94, 13.49], [-3.956, 1.98, 13.447], [-3.97, 5.942, 13.51], [-3.964, 9.903, 13.45], [0.013, 1.977, 13.502], [-0.014, 5.944, 13.477], [-1.978, 3.968, 13.476], [-1.985, 7.923, 13.472], [-5.941, 3.967, 13.489], [1.975, 3.947, 13.496], [1.982, 7.922, 13.45], [-3.96, 3.964, 11.496], [-3.965, 7.921, 11.497], [0.002, -0.0, 11.497], [-0.001, 3.961, 11.499], [-0.002, 7.923, 11.497], [-1.964, 1.988, 11.506], [-1.994, 5.944, 11.513], [-1.98, 9.91, 11.504], [-5.94, 5.942, 11.517], [1.971, 5.929, 11.505], [-1.981, 1.981, 9.528], [-1.981, 5.943, 9.528], [-1.981, 9.905, 9.528], [-5.943, 5.943, 9.528], [1.981, 5.943, 9.528], [-3.962, 1.981, 9.528], [-3.962, 5.943, 9.528], [-3.962, 9.905, 9.528], [0.0, 1.981, 9.528], [0.0, 5.943, 9.528], [-1.981, 3.962, 9.528], [-1.981, 7.924, 9.528], [-5.943, 3.962, 9.528], [1.981, 3.962, 9.528], [1.981, 7.924, 9.528], [-3.962, 3.962, 7.5], [-3.962, 7.924, 7.5], [-7.924, 3.962, 7.5], [0.0, 3.962, 7.5], [0.0, 7.924, 7.5], [-1.981, 1.981, 7.549], [-1.981, 5.943, 7.549], [-1.981, 9.905, 7.549], [-5.943, 5.943, 7.549], [1.981, 5.943, 7.549], [-1.981, 1.981, 5.614], [-1.981, 5.943, 5.614], [-1.981, 9.905, 5.614], [-5.943, 5.943, 5.614], [1.981, 5.943, 5.614], [-3.962, 1.981, 5.5], [-3.962, 5.943, 5.5], [-3.962, 9.905, 5.5], [0.0, 1.981, 5.5], [0.0, 5.943, 5.5], [-1.981, 3.962, 5.5], [-1.981, 7.924, 5.5], [-5.943, 3.962, 5.5], [-5.943, 7.924, 5.5], [1.981, 7.924, 5.5], [-3.766, 9.122, 18.808], [-1.759, 13.576, 18.08], [-4.566, 12.194, 18.892], [-2.88, 16.39, 18.794], [-5.774, 15.009, 18.64], [-7.682, 11.468, 18.902], [-6.504, 18.035, 18.302], [-0.977, 10.467, 18.672], [-0.707, 15.1, 21.163], [-2.686, 11.405, 21.246], [-5.696, 10.216, 21.242], [-3.697, 14.357, 21.187], [-6.671, 13.26, 21.254], [-4.79, 17.327, 21.202], [-7.633, 16.209, 21.097], [-1.79, 8.398, 21.214], [1.095, 15.065, 23.812], [-1.382, 12.589, 23.812], [-3.858, 10.113, 23.812], [-2.372, 15.56, 23.812], [-4.849, 13.084, 23.812], [-7.325, 10.608, 23.812], [-5.839, 16.056, 23.812], [-8.316, 13.579, 23.812], [-0.584, 16.157, 26.511], [-3.06, 13.68, 26.511], [-5.536, 11.204, 26.511], [-4.051, 16.652, 26.511], [-6.527, 14.176, 26.511], [-9.003, 11.699, 26.511], [0.407, 13.185, 26.511], [-2.07, 10.709, 26.511]]}, "notes_on_the_results": {"warnings": ["The first layer's atoms have moved sideways against one another by 0.6 Å in rms, so that layer has turned or rearranged under the rest of the film, and the results are for that structure. In PET-MAD this placing takes 0.08 J/m² to part, against a median of 0.08 for all 16."]}, "run_times": ["search of a film's placings with PET-MAD (107 atoms): 81 s on 16 vCPUs (Intel Xeon).", "r²SCAN+rVV10 relaxation of a slab, 5 runs (32 to 107 atoms): 33 to 422 s each on 16 vCPUs (AMD EPYC).", "r²SCAN+rVV10 relaxation of a joined cell (107 atoms): 1,272 s on 16 vCPUs (Intel Xeon).", "r²SCAN+rVV10 relaxation of a bare slab, 2 runs (75 atoms): 63 to 106 s each on 16 vCPUs (AMD EPYC).", "r²SCAN+rVV10 relaxation of a bare film in the DFT code, 2 runs (32 atoms): 97 to 108 s each on 16 vCPUs (AMD EPYC, Intel Xeon).", "r²SCAN+rVV10 single point of a crystal (5 atoms): 4 s on 16 vCPUs (AMD EPYC).", "HSE06 single point of a crystal (5 atoms): 10 s on 16 vCPUs (AMD EPYC).", "r²SCAN+rVV10 single point of a joined cell (107 atoms): 92 s on 16 vCPUs (Intel Xeon)."]}